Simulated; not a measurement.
{"formula": "NaHg2MnCl8", "space_group": "P-1", "property": "magnetic ground state among collinear orders", "method": {"name": "r²SCAN+U+rVV10 (U = 1.7 eV on Mn)", "program": "dft", "known_error": "On oxides and halides with a U in our tests, it told rightly whether a magnet has a net moment or is an antiferromagnet in 158 of 184, missed measured ordered moments by 0.3 μB on average, and gave an order to 10 of 11 that really have none. Its competing phases and elements may have used any of our builds. Put on one zero, their energies agreed within 0.13 meV per atom in nine of ten, but about one magnetic run in fifty ended in another state."}, "notes": ["The moments are spins alone, and a site's is that within a sphere whose radius is about 0.4 of its atom's shortest bond.", "A label such as Cl1 counts that element's sites, in the structure's order.", "The values with spin–orbit coupling rest on a further run, with no atom moved and the spins started along c. All the others leave it out.", "In our tests on five chlorides and bromides, the gap in r²SCAN with a U was up to 1.5 eV too narrow."], "caution": "Some of these results are doubtful; see the notes after them.", "structure": {"cell": {"a": 6.371, "b": 6.213, "c": 7.938, "alpha": 105.96, "beta": 91.69, "gamma": 102.51}, "sites": [["Na", "1a", 0, 0, 0], ["Hg", "2i", 0.4751, 0.7531, 0.2061], ["Mn", "1b", 0, 0, 0.5], ["Cl", "2i", 0.0755, 0.7219, 0.2087], ["Cl", "2i", 0.1408, 0.811, 0.6654], ["Cl", "2i", 0.3451, 0.2446, 0.5117], ["Cl", "2i", 0.4147, 0.2586, 0.089]], "relaxed_in": "r²SCAN+U+rVV10 (U = 1.7 eV on Mn)", "starting_structure": "a calculated one from the Alexandria database"}, "values": {"magnetic_order": "ferromagnetic", "kind_of_order_is_decided_in_this_method": false, "net_moment_μB_per_formula_unit": 4.0, "magnetisation_T": 0.16, "site_moments_μB": {"Mn": 3.76, "Cl1": 0.03, "Cl2": -0.05, "Cl3": -0.03}, "with_spin_orbit": {"sizes_of_spin_moments_μB": {"Mn": 3.76}, "net_spin_moment_μB_per_formula_unit": 4.0}, "without_it_on_the_same_k_points": {"sizes_of_spin_moments_μB": {"Mn": 3.76}, "net_spin_moment_μB_per_formula_unit": 4.0}, "list_of_orders": [{"order": "spins opposed in none of the Mn–Mn pairs at 6.21 Å, none at 6.37 Å and all at 7.94 Å", "energy_meV_per_magnetic_atom": -0.1}, {"order": "parallel spins", "energy_meV_per_magnetic_atom": 0}, {"order": "spins opposed in all of the Mn–Mn pairs at 6.21 Å, all at 6.37 Å and none at 7.94 Å", "energy_meV_per_magnetic_atom": 0.3}, {"order": "spins opposed in all of the Mn–Mn pairs at 6.21 Å, all at 6.37 Å and all at 7.94 Å", "energy_meV_per_magnetic_atom": 0.4}]}, "ground_state": {"method": "r²SCAN+U+rVV10", "program": "dft", "energy_above_hull_meV_per_atom": 27}, "notes_on_the_results": {"notes": ["By their coarse meshes of k-points, the list's energies can be several meV off.", "The crystal's relaxation moved far from the starting structure.", "The magnetic order is undecided, since the lowest states are too close to rank with confidence. One of them has opposed spins and no net moment, and the values are for another.", "No state is clearly lower than this one, of those found from 12 collinear starts. The list's distances and energies, per Mn, are from rougher runs with fewer k-points, on the structure relaxed from parallel spins. With the full k-points, and relaxed only where that promised a gain, the best other state lies 0.1 meV per Mn lower. That is so slight that parallel spins are shown by convention. The gap depends on the order: in r²SCAN+U+rVV10 and on the same k-points, another state, with opposed spins and no net moment, has a gap that is 0.21 eV wider. In the rougher runs, an opposed order at +1.2 meV per Mn has a gap in r²SCAN+U+rVV10 that is 0.34 eV wider than parallel spins'. The list leaves out further states, from +1.1 up.", "The electrons with a U may settle in several states, and this is the lowest that a search found in this cell."]}}